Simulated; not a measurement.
{"formula": "Sr2CuF7", "space_group": "C2/c", "property": "effective masses", "method": {"name": "r²SCAN without spin–orbit coupling or phonons, as the bare bands' conductivity masses, averaged over each edge's carriers at 300 K", "program": "The DFT code and BoltzTraP2 26.3.1"}, "notes": ["A carrier's mass is the harmonic mean over directions.", "The distance to the next band is the least at one k-point, among the states within 0.1 eV of the edge.", "A density-of-states mass gives the effective density of states at 300 K, and can lie under the conductivity mass where a band isn't parabolic.", "Values are capped at 50 mₑ. A heavier mass is only rough, and the interpolation's noise can make it far too light.", "Coordinates of k are in the reciprocal axes of the conventional cell.", "The remaining notes are on the crystal's structure and ground state.", "In our tests on oxides and fluorides of Cu or Ag that is beyond divalent, the gap in r²SCAN was typically 45 to 65% narrower than HSE06's, which may itself be too wide."], "caution": "Some of these results are doubtful; see the notes after them.", "values": {"electron_mass_mₑ": 4.2, "electron_masses_by_direction_mₑ": {"at 23° from [101]": 2.0, "at 12° from [10−1]": 5.0, "along b": "over 50"}, "electron_density_of_states_mass_mₑ": 7.6, "effective_density_of_conduction_states_at_300_K_per_cm3": 5.2e+20, "conduction_bottom_at": "Γ", "distance_to_the_next_conduction_band_eV": 0.01, "hole_mass_mₑ": 39, "hole_masses_by_direction_mₑ": {"at 11° from c": 24, "at 11° from the normal to the bc plane": 48, "along b": "over 50"}, "hole_density_of_states_mass_mₑ": 24, "effective_density_of_valence_states_at_300_K_per_cm3": 3e+21, "valence_top_at": "near k = (0.08, 0, 0.38)", "distance_to_the_next_valence_band_eV": 0.0}, "structure": {"cell": {"a": 12.108, "b": 8.027, "c": 6.413, "beta": 103.98}, "sites": [["Sr", "8f", 0.1633, 0.1568, 0.2419], ["Cu", "4e", 0, 0.7117, 0.25], ["F", "4e", 0, 0.9851, 0.25], ["F", "8f", 0.0259, 0.3001, 0.4893], ["F", "8f", 0.1463, 0.2928, 0.8744], ["F", "8f", 0.2399, 0.0878, 0.6085]], "relaxed_in": "r²SCAN", "starting_structure": "a calculated one from the Alexandria database"}, "ground_state": {"method": "r²SCAN", "program": "dft", "energy_above_hull_meV_per_atom": 77, "magnetic_order": "none"}, "notes_on_the_results": {"notes": ["Electrons, whose edge lies at Γ: 1.96 mₑ at 23° from [101], 4.99 at 12° from [10−1] and 170 along b, with a harmonic mean of 4.18. Their density-of-states mass, with all bands and valleys, is 7.55 mₑ. At the edge's own wavevector, the next band lies 0.22 eV higher. Among the states within 0.1 eV of the edge, that vertical distance falls to about 0.01 eV.", "Holes, whose edge lies at a point near k = (0.08, 0, 0.38): 24.0 mₑ at 11° from c, 47.8 at 11° from the normal to the bc plane and 71 along b, with a harmonic mean of 39.1. Their density-of-states mass, with all bands and valleys, is 24.4 mₑ. At the edge's own wavevector, the next band lies 0.02 eV lower. Among the states within 0.1 eV of the edge, that vertical distance falls to zero.", "HSE06 puts the valence top near k = (0.4, 0, 0.4), so the holes' masses may differ from these.", "The gap of these bands, 0.94 eV, is well under HSE06's with spin–orbit coupling, 2.90, but HSE06 can overstate the gaps of such compounds, so either may be the nearer.", "The remaining notes are on the crystal's structure and ground state.", "The crystal's relaxation moved far from the starting structure."], "on_the_method": {"known_error": "We have no test on bands as narrow as its electrons' and holes', whose masses depend strongly on the functional, and whose real carriers often hop as small polarons."}}, "run_times": {"this_property": ["r²SCAN single point with band energies, 5 runs (20 atoms, 72 k-points): from 13 s (bands at 55 k-points) to 37 s (bands at 320 k-points) on 16 vCPUs (AMD EPYC), summing to 1.9 min.", "r²SCAN single point with band energies (20 atoms, 72 k-points, bands at 1 k-point): 20 s on 4 vCPUs (AMD EPYC).", "BoltzTraP2, band interpolation and Boltzmann transport (20 atoms, 7 bands, 509 irreducible k-points): 6 s on 4 vCPUs (AMD EPYC).", "Together these used 32 vCPU-minutes."]}}